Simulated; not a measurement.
{"series": "Permittivity and gap: rutile TiO₂, as a (001) film strained towards the lattice of RhO₂", "what_changes": "the share of the misfit", "about": "These values are gathered from the members' own records, and the series may have further members that aren't given here. A pair of members is compared in the methods that have both. The methods disagree on it if two put it in opposite orders, each by more than any stated margin, and it's otherwise too close to tell if one is within that margin. Signs are counted likewise. A percentage is null where the mean size is within the margin. Agreement between methods doesn't show that they're right.", "quantities": [{"quantity": "1000 over the static permittivity normal to the film", "methods_and_checks": ["DFT in VASP at 0 K, in small ordered cells, from structures that the learned potential PET-MAD proposed. Each functional has its own relaxations. A ferroelectric cell's permittivity is that of one frozen domain. So a dopant or strain that makes it more polar can lower it here, and yet raise it at room temperature, by bringing the Curie point nearer. No such permittivity has a check against measurements. Of the checks against measurements that bear on such cells, r²SCAN+rVV10 passed 1 and missed 3, as the members' records say. Undoped rutile TiO₂ is much too soft here. Its permittivity in r²SCAN+rVV10 is about 270 along a and 440 along c, against a measured 90 and 167 at room temperature, and 115 and 251 at 4 K (Samara and Peercy). So it probably turns polar too readily with strain or dopants. In PBEsol even the stress-free crystal distorts, by its vibration at (½, ½, ¼), which the real one doesn't."], "members": [{"member": "0%", "note": "Its own record lists a doubt.", "r²SCAN+rVV10": 2.3, "PBEsol": 1.1, "LDA": 3.0}, {"member": "25%", "note": "Its own record lists a doubt.", "r²SCAN+rVV10": 2.8, "PBEsol": 1.2, "LDA": 3.6}, {"member": "50%", "note": "Its own record lists a doubt.", "r²SCAN+rVV10": 3.3, "PBEsol": 1.8, "LDA": 4.1}, {"member": "100%", "r²SCAN+rVV10": 4.0, "PBEsol": 2.6, "LDA": 4.9}], "agreement": {"margin": 0.3, "all methods": {"on_each_member's_sign": {"agree": 4, "disagree": 0}, "on_each_pair's_order": {"agree": 5, "disagree": 0, "too_close_to_tell": 1}}, "PBEsol against r²SCAN+rVV10": {"on_each_member's_sign": {"agree": 4, "disagree": 0}, "on_each_pair's_order": {"agree": 5, "disagree": 0, "too_close_to_tell": 1}, "mean_difference": -1.42, "mean_absolute_difference_as_percent_of_the_mean_size": 46.0, "mean_absolute_difference_in_changes_between_members_as_percent_of_their_mean_size": 23.2}, "LDA against r²SCAN+rVV10": {"on_each_member's_sign": {"agree": 4, "disagree": 0}, "on_each_pair's_order": {"agree": 6, "disagree": 0}, "mean_difference": 0.8, "mean_absolute_difference_as_percent_of_the_mean_size": 25.8, "mean_absolute_difference_in_changes_between_members_as_percent_of_their_mean_size": 10.7}}}, {"quantity": "1000 over the mean static permittivity", "methods_and_checks": ["DFT in VASP at 0 K, in small ordered cells, from structures that the learned potential PET-MAD proposed. Each functional has its own relaxations. A ferroelectric cell's permittivity is that of one frozen domain. So a dopant or strain that makes it more polar can lower it here, and yet raise it at room temperature, by bringing the Curie point nearer. No such permittivity has a check against measurements. Of the checks against measurements that bear on such cells, r²SCAN+rVV10 passed 1 and missed 3, as the members' records say. Undoped rutile TiO₂ is much too soft here. Its permittivity in r²SCAN+rVV10 is about 270 along a and 440 along c, against a measured 90 and 167 at room temperature, and 115 and 251 at 4 K (Samara and Peercy). So it probably turns polar too readily with strain or dopants. In PBEsol even the stress-free crystal distorts, by its vibration at (½, ½, ¼), which the real one doesn't."], "members": [{"member": "0%", "note": "Its own record lists a doubt.", "r²SCAN+rVV10": 3.1, "PBEsol": 2.0, "LDA": 4.1}, {"member": "25%", "note": "Its own record lists a doubt.", "r²SCAN+rVV10": 3.8, "PBEsol": 2.1, "LDA": 4.9}, {"member": "50%", "note": "Its own record lists a doubt.", "r²SCAN+rVV10": 4.4, "PBEsol": 2.8, "LDA": 5.5}, {"member": "100%", "r²SCAN+rVV10": 5.3, "PBEsol": 3.8, "LDA": 6.1}], "agreement": {"margin": 0.3, "all methods": {"on_each_member's_sign": {"agree": 4, "disagree": 0}, "on_each_pair's_order": {"agree": 5, "disagree": 0, "too_close_to_tell": 1}}, "PBEsol against r²SCAN+rVV10": {"on_each_member's_sign": {"agree": 4, "disagree": 0}, "on_each_pair's_order": {"agree": 5, "disagree": 0, "too_close_to_tell": 1}, "mean_difference": -1.48, "mean_absolute_difference_as_percent_of_the_mean_size": 35.5, "mean_absolute_difference_in_changes_between_members_as_percent_of_their_mean_size": 26.4}, "LDA against r²SCAN+rVV10": {"on_each_member's_sign": {"agree": 4, "disagree": 0}, "on_each_pair's_order": {"agree": 6, "disagree": 0}, "mean_difference": 1.0, "mean_absolute_difference_as_percent_of_the_mean_size": 24.1, "mean_absolute_difference_in_changes_between_members_as_percent_of_their_mean_size": 13.9}}}, {"quantity": "the permittivity between fields of ±1 MV/cm normal to the film", "methods_and_checks": ["DFT in VASP at 0 K, in small ordered cells, from structures that the learned potential PET-MAD proposed. Each functional has its own relaxations. Of the checks against measurements that bear on such cells, r²SCAN+rVV10 passed none and missed 1, as the members' records say."], "members": [{"member": "0%", "note": "Its own record lists a doubt.", "r²SCAN+rVV10": 304.0, "PBEsol": 415.0, "LDA": 272.0}, {"member": "25%", "note": "Its own record lists a doubt.", "r²SCAN+rVV10": 278.0, "PBEsol": 370.0, "LDA": 240.0}, {"member": "50%", "note": "Its own record lists a doubt.", "r²SCAN+rVV10": 253.0, "PBEsol": 341.0, "LDA": 219.0}, {"member": "100%", "r²SCAN+rVV10": 224.0, "PBEsol": 295.0, "LDA": 193.0}], "agreement": {"margin": 8.2, "all methods": {"on_each_member's_sign": {"agree": 4, "disagree": 0}, "on_each_pair's_order": {"agree": 6, "disagree": 0}}, "PBEsol against r²SCAN+rVV10": {"on_each_member's_sign": {"agree": 4, "disagree": 0}, "on_each_pair's_order": {"agree": 6, "disagree": 0}, "mean_difference": 90.5, "mean_absolute_difference_as_percent_of_the_mean_size": 34.2, "mean_absolute_difference_in_changes_between_members_as_percent_of_their_mean_size": 46.8}, "LDA against r²SCAN+rVV10": {"on_each_member's_sign": {"agree": 4, "disagree": 0}, "on_each_pair's_order": {"agree": 6, "disagree": 0}, "mean_difference": -33.8, "mean_absolute_difference_as_percent_of_the_mean_size": 12.7, "mean_absolute_difference_in_changes_between_members_as_percent_of_their_mean_size": 8.7}}}, {"quantity": "the gap, in eV", "methods_and_checks": ["DFT in VASP at 0 K, in small ordered cells, from structures that the learned potential PET-MAD proposed. Each functional has its own relaxations, but for the hybrids and any G₀W₀, which are on the r²SCAN+rVV10 structures. Of the checks against measurements that bear on such cells, HSE06 passed 1 and missed none, as the members' records say."], "members": [{"member": "0%", "note": "Its own record lists a doubt.", "r²SCAN+rVV10": 2.21, "PBEsol": 1.87, "LDA": 1.84, "HSE06": 3.4, "dielectric-dependent hybrid": 3.0}, {"member": "25%", "note": "Its own record lists a doubt.", "r²SCAN+rVV10": 2.21, "PBEsol": 1.85, "LDA": 1.84, "HSE06": 3.41, "dielectric-dependent hybrid": 3.0}, {"member": "50%", "note": "Its own record lists a doubt.", "r²SCAN+rVV10": 2.22, "PBEsol": 1.85, "LDA": 1.84, "HSE06": 3.43, "dielectric-dependent hybrid": 3.01, "G₀W₀": 3.58}, {"member": "100%", "r²SCAN+rVV10": 2.25, "PBEsol": 1.87, "LDA": 1.86, "HSE06": 3.47, "dielectric-dependent hybrid": 3.03}], "agreement": {"margin": 0.02, "all methods": {"on_each_member's_sign": {"agree": 4, "disagree": 0}, "on_each_pair's_order": {"agree": 0, "disagree": 0, "too_close_to_tell": 6}}, "PBEsol against r²SCAN+rVV10": {"on_each_member's_sign": {"agree": 4, "disagree": 0}, "on_each_pair's_order": {"agree": 0, "disagree": 0, "too_close_to_tell": 6}, "mean_difference": -0.362, "mean_absolute_difference_as_percent_of_the_mean_size": 16.3, "mean_absolute_difference_in_changes_between_members_as_percent_of_their_mean_size": 100.0}, "LDA against r²SCAN+rVV10": {"on_each_member's_sign": {"agree": 4, "disagree": 0}, "on_each_pair's_order": {"agree": 0, "disagree": 0, "too_close_to_tell": 6}, "mean_difference": -0.377, "mean_absolute_difference_as_percent_of_the_mean_size": 17.0, "mean_absolute_difference_in_changes_between_members_as_percent_of_their_mean_size": 53.8}, "HSE06 against r²SCAN+rVV10": {"on_each_member's_sign": {"agree": 4, "disagree": 0}, "on_each_pair's_order": {"agree": 3, "disagree": 0, "too_close_to_tell": 3}, "mean_difference": 1.21, "mean_absolute_difference_as_percent_of_the_mean_size": 54.2, "mean_absolute_difference_in_changes_between_members_as_percent_of_their_mean_size": 76.9}, "dielectric-dependent hybrid against r²SCAN+rVV10": {"on_each_member's_sign": {"agree": 4, "disagree": 0}, "on_each_pair's_order": {"agree": 2, "disagree": 0, "too_close_to_tell": 4}, "mean_difference": 0.787, "mean_absolute_difference_as_percent_of_the_mean_size": 35.4, "mean_absolute_difference_in_changes_between_members_as_percent_of_their_mean_size": 23.1}}}]}